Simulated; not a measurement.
{"property": "formation energy and charge levels of a defect in a 2D semiconductor or insulator", "host": "monolayer WSe₂ (2H) under 4% biaxial tension", "formula": "WSe2", "defect": "an adatom of H", "symbol": "H_ad", "series": ["Adatoms on monolayer WSe₂ under 4% biaxial tension, with what is put in changing", "H_ad in monolayer WSe₂, with the biaxial strain changing"], "method": "Plane-wave PAW DFT in our DFT code, on a free-standing monolayer that repeats only in its plane, with no symmetry and no vibrations. r²SCAN+rVV10 made 96 rough relaxations in a cell of 48 sites at one k-point, from different sites, remade bonds, random moves and net spins, and from the lowest neutral shapes among 120 relaxations in the learned potential PET-MAD and in another. r²SCAN+rVV10 relaxed the lowest few at each charge in the main cell of 108 sites at Γ, and HSE06, which has no dispersion here, relaxed the lowest few of those, and each charge's shape at the next. r²SCAN+rVV10 also tried HSE06's lowest. rev-vdW-DF2 relaxed only r²SCAN+rVV10's lowest, or failing that HSE06's. Each of these three functionals has its own lattice, which is strained and held. Forces were brought under 0.025 eV/Å. The charges from −2 to +2 were tried. The screened hybrid is a single point on HSE06's structure. It is r²SCAN with a share of exact exchange that follows the sheet's calculated screening, from 6% at short range to 100% at long range. Spin–orbit coupling is only in the values that name it, which are single points with any moment along the normal. Each listed charge's lowest state in the main cell was tested by our DFT code's search for lower electronic states. A charged cell is corrected to a lone defect by our own form of the dielectric-slab correction (after Komsa and others, Phys. Rev. X 4, 031044), with r²SCAN+rVV10's static polarisabilities and the far atoms' potentials.", "lab_check_and_known_error": "This kind missed its lab check for levels, sites and ionisation energies, and passed it for the type of doping. The levels were measured by tunnelling in Mo and W dichalcogenides on substrates, while these sheets are free, and are themselves uncertain by 0.1 to 0.35 eV. With spin–orbit shifts added, HSE06's one-electron levels missed 21 measured depths by 0.30 eV on average (14% of the gap, against a mark of 10%), mostly by being shallower, and ordered 87% of clearly different pairs rightly. Its charge transition levels missed 12 by 0.29 eV (15%), the screened hybrid's by 0.27 (14%), and both ordered only 55% rightly. HSE06 had the measured type of doping in 24 of 26 cases, and the site, shape or spin in 10 of 14, some of them measured on thicker crystals, and two hosts' ionisation energies missed by 3% on average. Before doubtful measurements were set aside those were 25 of 29, 10 of 15 and, for three hosts, 6%. No formation energy was checked against a measurement. In r²SCAN+rVV10, and mostly in Mo and W dichalcogenides, a cell about twice as large moved formation energies and levels by 0.02 eV on average (under 1% of the mean energy or gap), though a shallow carrier's can move by 0.2. In that functional VASP repeated 49 formation energies to 0.02 eV on average (0.7% of their mean size), and 99 levels to under 0.01 eV (0.3% of the gap). In 59 cases from across this kind, a search with three times the starts found an HSE06 state that was over 0.1 eV lower (4% of a typical gap) at 10 of 195 charges, by up to 0.85 eV, though at none in a Mo or W dichalcogenide.", "definitions": "A defect counts as named while its guests stay near their sites and no other atom leaves its own by most of a bond. Other defects of the same atoms, such as swaps, weren't searched in full. Charge transition levels are thermodynamic, between the lowest shapes and spins found at each charge, and include the weakly screened energy of charging a sheet in vacuum. Of the band gaps, only the screened hybrid's and G₀W₀'s have that energy too, so a level just beyond another method's edge (a negative depth) can be inside a free sheet's gap. The screened hybrid's depths can be a few tenths of an eV too large, as its gap is mostly wider than G₀W₀'s and lacks spin–orbit coupling. A substrate or a dielectric would narrow the gap, and make donors and acceptors shallower. A carrier spreads over the cell if its mean weight on the outer half of the atoms is over 60% of that on all. A charge that is only such a carrier isn't counted, and a method that doesn't hold a charge has no value for its levels. A defect that is positive at mid-gap acts as a donor, and one that is negative as an acceptor, while a neutral one may still be a deep trap. There two charges are given where a level lies within 0.1 eV, and a neutral defect's spread carrier counts as given up. The screening length is 2π times the in-plane polarisability. One-electron levels are Kohn–Sham eigenvalues above that method's valence band, aligned by the far atoms with no charge correction. They're among the ten bands on either side of the last filled one, less those that spread over the cell. Without spin or spin–orbit coupling each holds two electrons. HSE06's solid reservoirs have r²SCAN+rVV10's cells, which are scaled to its own minimum unless they hold layers, chains or molecules. In a limit that is rich in one of the host's elements, the monolayer sets the other's, and no further compound is considered. A method in which the monolayer is unstable against its elements has no such limits. Heights count from the bent sheet, and nearest atoms are in Å from the defect's middle, with z along the normal. Moments are Hirshfeld's. A small v is a vacancy.", "notes": ["In HSE06 and r²SCAN+rVV10 neutral H_ad is metastable, since the same atoms are lower as another defect, which is described at the end. No barrier between them was calculated, and no other neutral value is of that form.", "At the charge +2, r²SCAN+rVV10 didn't hold a further hole at the defect.", "At the charge -2, r²SCAN+rVV10 didn't hold a further electron at the defect."], "host_values": {"lattice_constants_Å": {"HSE06": [3.419], "r²SCAN+rVV10": [3.431], "rev-vdW-DF2": [3.437]}, "bonds_in_HSE06_Å": {"W–Se": [2.55]}, "band_gap_eV": {"HSE06": 1.49, "screened hybrid": 1.95, "r²SCAN+rVV10": 1.12, "rev-vdW-DF2": 1.09, "r²SCAN+rVV10 with spin–orbit coupling": 0.96}, "valence_band_from_the_vacuum_eV": {"HSE06": -5.59, "screened hybrid": -5.85, "r²SCAN+rVV10": -5.4, "rev-vdW-DF2": -5.42, "r²SCAN+rVV10 with spin–orbit coupling": -5.26}, "static_screening_length_in_r²SCAN+rVV10_Å": 47.7, "formation_energy_eV_per_formula_unit": {"HSE06": -1.8, "r²SCAN+rVV10": -1.48, "rev-vdW-DF2": -1.35}}, "formation_energy_when_neutral_eV": {"caution": "Some of these results are doubtful; see the notes after them.", "from H₂ gas": {"HSE06": 1.76, "r²SCAN+rVV10": 1.65, "rev-vdW-DF2": 1.63}, "notes_on_the_results": {"caution": ["The defect overlaps its images, so this value depends on the cell's size. In r²SCAN+rVV10 it moves by +0.16 eV from Γ to the zone's boundary. At the charge 0 the same atoms were 0.6 eV lower as another defect, in HSE06, which isn't counted."]}}, "energy_released_as_the_free_neutral_atom_joins_the_sheet_eV": {"HSE06": 0.51, "r²SCAN+rVV10": 0.68, "rev-vdW-DF2": 0.8}, "charge_with_the_Fermi_level_at_mid_gap": {"HSE06": "+1", "screened hybrid": "+1", "r²SCAN+rVV10": "+1 or 0", "rev-vdW-DF2": "+1 or 0"}, "charges_stable_within_the_gap": {"HSE06": [1, 0], "screened hybrid": [1, 0, -1]}, "charge_transition_levels": [{"transition": "(+1/0)", "caution": "Some of these results are doubtful; see the notes after them.", "from_the_vacuum_eV": {"HSE06": -4.69, "screened hybrid": -4.72, "r²SCAN+rVV10": -4.79, "rev-vdW-DF2": -4.82, "r²SCAN+rVV10 with spin–orbit coupling": -4.79}, "above_the_valence_band_eV": {"HSE06": 0.9, "screened hybrid": 1.13, "r²SCAN+rVV10": 0.61, "rev-vdW-DF2": 0.6, "r²SCAN+rVV10 with spin–orbit coupling": 0.47}, "below_the_conduction_band_eV": {"HSE06": 0.58, "screened hybrid": 0.83, "r²SCAN+rVV10": 0.51, "rev-vdW-DF2": 0.49, "r²SCAN+rVV10 with spin–orbit coupling": 0.49}, "notes_on_the_results": {"caution": ["The defect overlaps its images, so this value depends on the cell's size. In r²SCAN+rVV10 it moves by +0.16 eV from Γ to the zone's boundary. At the charge +1 the same atoms were 0.7 eV lower as another defect, in r²SCAN+rVV10's rough search, which isn't counted. At the charge 0 the same atoms were 0.6 eV lower as another defect, in HSE06, which isn't counted."]}}, {"transition": "(0/-1)", "caution": "Some of these results are doubtful; see the notes after them.", "from_the_vacuum_eV": {"HSE06": -4.02, "screened hybrid": -4.04, "r²SCAN+rVV10": -4.12, "rev-vdW-DF2": -4.16, "r²SCAN+rVV10 with spin–orbit coupling": -4.12}, "above_the_valence_band_eV": {"HSE06": 1.57, "screened hybrid": 1.81, "r²SCAN+rVV10": 1.28, "rev-vdW-DF2": 1.26, "r²SCAN+rVV10 with spin–orbit coupling": 1.14}, "below_the_conduction_band_eV": {"HSE06": -0.09, "screened hybrid": 0.15, "r²SCAN+rVV10": -0.17, "rev-vdW-DF2": -0.17, "r²SCAN+rVV10 with spin–orbit coupling": -0.18}, "notes_on_the_results": {"caution": ["The defect overlaps its images, so this value depends on the cell's size. In r²SCAN+rVV10 it moves by +0.21 eV from Γ to the zone's boundary. At the charge 0 the same atoms were 0.6 eV lower as another defect, in HSE06, which isn't counted. At the charge -1 the same atoms were 0.5 eV lower as another defect, in r²SCAN+rVV10's rough search, which isn't counted."]}}], "agreement_of_the_methods": "HSE06, r²SCAN+rVV10 and rev-vdW-DF2 agree on the sign of the formation energy from the elements, and span 0.13 eV, or 7% of the largest. HSE06, screened hybrid, r²SCAN+rVV10 and rev-vdW-DF2 agree on its charge at mid-gap, though a level lies close to there. From the vacuum, the 4 functionals' (+1/0) levels span 0.13 eV, or 9% of HSE06's gap. From the vacuum, the 4 functionals' (0/-1) levels span 0.14 eV, or 9% of HSE06's gap.", "states": [{"charge": 1, "method": "HSE06", "net_spin_μB": 0, "structure": "One H lies 0.15 Å beyond the sheet's outer plane of atoms, in line with a site of W along the normal, with 1 W at 1.71 Å.", "Bader_charges_e": ["H -0.10"], "one_electron_levels_in_the_gap_eV": {"HSE06": [], "r²SCAN+rVV10 with spin–orbit coupling": ["0.80 (×2): empty"]}, "charge_correction_eV": 0.69, "nearest_atoms": ["H 0.00 0.00 1.81", "W -0.01 0.00 0.10", "Se 1.81 -1.05 1.66", "Se -0.01 2.10 1.66", "Se -1.83 -1.05 1.65", "W 3.44 0.00 0.03", "W 1.71 -2.98 0.03", "W 1.71 2.99 0.03", "W -1.74 -2.98 0.03", "W -1.73 2.99 0.03", "W -3.46 0.00 0.03", "Se 1.70 -0.99 -1.55", "Se -0.01 1.98 -1.55", "Se -1.72 -0.99 -1.56"], "next_states_found": [{"higher_by_eV": {"HSE06": 0.09}, "net_spin_μB": 0, "structure": "One H lies 1.32 Å beyond the sheet's outer plane of atoms, in line with a site of Se along the normal, with 1 Se at 1.48 Å."}]}, {"charge": 0, "method": "HSE06", "net_spin_μB": 1, "structure": "One H lies 0.18 Å beyond the sheet's outer plane of atoms, in line with a site of W along the normal, with 1 W at 1.69 Å.", "largest_moments_μB": ["W 0.07", "W 0.07", "W 0.07", "W 0.06", "W 0.06", "W 0.06", "W 0.06"], "Bader_charges_e": ["H -0.12"], "one_electron_levels_in_the_gap_eV": {"HSE06": ["1.07: up, filled, 77% on W, 20% on Se", "1.38: down, empty, 79% on W, 19% on Se"], "r²SCAN+rVV10 with spin–orbit coupling": ["0.73: filled", "0.86: empty"]}, "nearest_atoms": ["H 0.00 0.00 1.85", "W 0.00 0.00 0.16", "Se -1.84 -1.06 1.66", "Se 0.00 2.13 1.66", "Se 1.85 -1.06 1.66", "Se -1.70 -0.98 -1.51", "Se 0.00 1.97 -1.51", "Se 1.71 -0.98 -1.51", "W -3.47 0.01 0.04", "W -1.72 -3.01 0.04", "W -1.74 3.00 0.04", "W 1.73 -3.01 0.04", "W 1.75 3.00 0.04", "W 3.48 0.01 0.04"], "next_states_found": [{"higher_by_eV": {"HSE06": 0.14}, "net_spin_μB": 1, "structure": "One H lies 1.15 Å beyond the sheet's outer plane of atoms, leaning from its nearest atom, with 1 Se at 1.52 Å."}]}, {"charge": -1, "method": "HSE06", "net_spin_μB": 0, "structure": "One H lies 0.22 Å beyond the sheet's outer plane of atoms, in line with a site of W along the normal, with 1 W at 1.67 Å.", "Bader_charges_e": ["H -0.14"], "one_electron_levels_in_the_gap_eV": {"HSE06": ["1.12: filled, 77% on W, 21% on Se"], "r²SCAN+rVV10 with spin–orbit coupling": ["0.79 (×2): filled"]}, "charge_correction_eV": 0.63, "nearest_atoms": ["H 0.00 0.00 1.91", "W 0.00 0.00 0.25", "Se 1.87 -1.08 1.67", "Se 0.00 2.16 1.67", "Se -1.87 -1.08 1.67", "Se 1.69 -0.98 -1.46", "Se 0.00 1.95 -1.46", "Se -1.69 -0.98 -1.46"]}], "lowest_neutral_shapes_of_the_search": [{"method": "r²SCAN+rVV10, roughly, in the small cell", "above_the_lowest_eV": 0.0, "net_spin_μB": 1, "structure": "One H lies 0.18 Å beyond the sheet's outer plane of atoms, in line with a site of W along the normal, with 1 W at 1.68 Å."}, {"method": "r²SCAN+rVV10, roughly, in the small cell", "above_the_lowest_eV": 0.11, "net_spin_μB": 1, "structure": "One H lies 1.15 Å beyond the sheet's outer plane of atoms, leaning from its nearest atom, with 1 Se at 1.54 Å."}, {"method": "r²SCAN+rVV10, roughly, in the small cell", "above_the_lowest_eV": 0.21, "net_spin_μB": 1, "structure": "One H lies 1.29 Å beyond the sheet's outer plane of atoms, in line with a site of Se along the normal, with 1 Se at 1.49 Å."}, {"method": "r²SCAN+rVV10, roughly, in the small cell", "above_the_lowest_eV": 0.48, "net_spin_μB": 1, "structure": "One H lies 2.06 Å beyond the sheet's outer plane of atoms, in line with a site of W along the normal, with 3 Se at 2.82, 2.86 and 2.88 Å and 1 W at 3.68 Å. No covalent bond's length joins the H to the sheet."}], "the_same_neutral_atoms_as_another_defect": {"lower_by_eV": {"HSE06": 0.57, "r²SCAN+rVV10": 0.62}, "method": "HSE06", "net_spin_μB": 1, "structure": "One H lies in the sheet's middle plane, in a hollow, with 3 W at 1.98 Å."}, "run_times": ["r²SCAN+rVV10 single point in our DFT code (48 atoms): 34 s on 4 vCPUs (Intel Xeon).", "r²SCAN+rVV10 rough relaxations of the search, up to eight in turn, in our DFT code, 16 runs (49 atoms): 122 to 12,195 s each on 4 vCPUs (AMD EPYC, Intel Xeon).", "relaxations with a learned potential, and not DFT (49 atoms): 11 s on one shared H100.", "relaxations with the learned potential PET-MAD, and not DFT (49 atoms): 162 s on 16 vCPUs (AMD EPYC).", "r²SCAN+rVV10 single point in our DFT code, 5 runs (108 to 109 atoms): 69 to 229 s each on 16 vCPUs (Intel Xeon).", "r²SCAN+rVV10 relaxation in our DFT code, 13 runs (109 atoms): 80 to 793 s each on 16 vCPUs (AMD EPYC, AMD EPYC 9755, Intel Xeon, Intel Xeon 6975P-C).", "HSE06 single point in our DFT code (108 atoms): 774 s on 16 vCPUs (Intel Xeon).", "HSE06 relaxation in our DFT code, 5 runs (109 atoms): 15 to 31 s each on one H100.", "HSE06 relaxation in our DFT code (109 atoms): 632 s on 16 vCPUs (AMD EPYC).", "r²SCAN+rVV10 search for a lower electronic state in our DFT code, 4 runs (109 atoms): 632 to 2,670 s each on 16 vCPUs (Intel Xeon).", "HSE06 search for a lower electronic state in our DFT code, 5 runs (109 atoms): 65 to 207 s each on one H100.", "screened hybrid single point in our DFT code (108 atoms): 39 s on one H100.", "screened hybrid single point with a search for a lower electronic state in our DFT code, 3 runs (109 atoms): 60 to 150 s each on one H100.", "rev-vdW-DF2 single point in our DFT code (108 atoms): 129 s on 16 vCPUs (Intel Xeon).", "rev-vdW-DF2 relaxation with a search for a lower electronic state in our DFT code, 3 runs (109 atoms): 86 to 248 s each on 16 vCPUs (AMD EPYC, AMD EPYC 9755).", "r²SCAN+rVV10 spin–orbit single point in our DFT code (108 atoms): 14 s on one H100.", "r²SCAN+rVV10 spin–orbit single point with a search for a lower electronic state in our DFT code, 3 runs (109 atoms): 28 to 58 s each on one H100."]}